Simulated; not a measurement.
{"formula": "BaSr3Ir2", "space_group": "C2/m", "property": "plasma frequency and Fermi velocity", "method": {"name": "r²SCAN+rVV10", "program": "The DFT code and BoltzTraP2 26.3.1", "known_error": "In our tests on 28 metals, its plasma frequencies missed the measured ones by 13% in the median and were mostly too high, most of all in the magnets Fe and FeSn, at 1.7 and 2.6 times the measured."}, "notes": ["BoltzTraP2 interpolated the bands from 946 irreducible k-points. The sums over the Fermi surface are at 300 K, without spin–orbit coupling. The plasma frequency is Drude's, unscreened. All electrons are taken to have one mean free path λ, which isn't calculated. Correlations that make electrons heavier are left out.", "These are the figures of the magnetic order that is given, and can change much with that order."], "caution": "The crystal's structure or ground state is in some doubt; see the notes after the results.", "values": {"plasma_frequency_eV": 1.7, "rms_fermi_velocity_1e5_m_per_s": 2.56, "resistivity_times_mean_free_path_1e-16_ohm_m2": 46.7, "lowest_plasma_frequency_eV": 1.38, "highest_plasma_frequency_eV": 2.02, "resistivity_times_mean_free_path_along_best_axis_1e-16_ohm_m2": 33.6, "resistivity_times_mean_free_path_along_worst_axis_1e-16_ohm_m2": 68.0, "spin_polarisation_of_current_percent": -7}, "structure": {"cell": {"a": 18.538, "b": 4.526, "c": 12.311, "beta": 117.14}, "sites": [["Ba", "4i", 0.1583, 0, 0.2392], ["Sr", "4i", 0.1665, 0, 0.7474], ["Sr", "4i", 0.4104, 0, 0.5546], ["Sr", "4i", 0.4109, 0, 0.0685], ["Ir", "4i", 0.2396, 0, 0.0242], ["Ir", "4i", 0.2402, 0, 0.5249]], "relaxed_in": "r²SCAN+rVV10", "starting_structure": "a calculated one from the Alexandria database"}, "ground_state": {"method": "r²SCAN+rVV10", "program": "dft", "energy_above_hull_meV_per_atom": 36, "magnetic_order": "ferrimagnetic", "kind_of_order_is_decided_in_this_method": false}, "notes_on_the_results": {"notes": ["The plasma frequency is 2.02 eV along b, 1.65 at 11° from a and 1.38 at 11° from the normal to the ab plane, with a root mean square of 1.70.", "The resistivity times λ is 33.6 × 10⁻¹⁶ Ω m² along b, 50.5 at 16° from a and 68.0 at 16° from the normal to the ab plane, with a harmonic mean of 46.7.", "The mean plasma frequency is 1.16 eV for the majority spin and 1.25 eV for the minority spin, which add in squares. In these sums the two spins have 0.34 and 0.30 states per eV and atom, with root-mean-square velocities of 2.39 and 2.73 × 10⁵ m/s. With one relaxation time, the current's spin polarisation is 7%, in favour of the minority spin.", "The remaining notes are on the crystal's structure and ground state.", "The magnetic order is undecided, since a rougher run with opposed spins, which are slight within the atomic spheres, ended near or below parallel spins and wasn't followed up. DFT often gives a metal weak moments that the real one lacks, so this one's may not be real."]}, "run_times": {"this_property": ["r²SCAN+rVV10 single point with band energies, 8 runs (12 atoms, 225 k-points, spin-polarised): from 1.8 min (bands at 58 k-points) to 2.5 min (bands at 320 k-points) on 16 vCPUs (AMD EPYC), summing to 17 min.", "BoltzTraP2, band interpolation and Boltzmann transport, 4 runs (12 atoms): from 8 s (17 bands, 58 irreducible k-points) to 13 s (18 bands, 946 irreducible k-points) on 4 vCPUs (AMD EPYC), summing to 38 s.", "Together these used 4.6 vCPU-hours."]}}